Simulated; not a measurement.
{"kind": "a ferroelectric domain wall's energy and its barrier to moving", "material": "HfO₂", "phase": "the polar orthorhombic phase (Pca2₁), with its long axis a, its polar and spacer layers of oxygen stacked along b, and its polar axis c. Its non-polar parent is taken as the cubic fluorite", "condition": "a bulk crystal strained across its polar axis, by +1% in both directions, with c relaxed, as in a film", "wall": "180° wall on (010), with the tetragonal pattern reversed and the polar layers shifted by half a cell", "domains": "B is A under the operation (−a,−b,−c) about a cation's site of the cubic fluorite. The tetragonal pattern is the oxygen columns' alternating shift along a.", "route": "As the wall moves, each oxygen stays within its own tetrahedron of cations.", "method": "Plane-wave PAW DFT at 0 K, with no applied field and no zero-point energy, in our DFT code, whose builds are named with the runs below. The main method is r²SCAN+rVV10, on whose forces the structures were relaxed. The periodic cell has 132 sites and two walls, and is 56 Å long. Its first two vectors are the single domain's, and its third was free, under that domain's own stress, so that the energies are enthalpies. The two domains were joined at a plane and relaxed. After a first, narrower search, the learned potential PET-MAD relaxed 180 shaken or shifted copies of one wall, in 2 rounds that each began from the lowest form so far. DFT relaxed 2 forms, that of the first search included, each with the second wall made an image of the first, and the wall's energy is half of the cell's excess. A form was barred if it changed the middle of a domain, moved the wall, left over 11.5 Å with no polar row, had a monoclinic layer or reversed the polarisation more than once. The step is a climbing elastic band of 23 images, on which one wall moves by 5.07 Å to its next like place, everywhere at once. PET-MAD relaxed 12 starting paths, and DFT 2 of them, with steps that the potential proposed. For those starts and steps, a rough term for long-range electric fields was added to the potential. r²SCAN and PBEsol each relaxed the main method's form again, on its own relaxed crystal's lattice, and its band too if that form lasted. The values in LDA and HSE06 are single points on the main method's structures, stretched to each one's own lattice, which tend to agree better than separate relaxations would. Our DFT code's energies are on a 4×4×1 k-mesh through Γ, where the relaxations had it shifted, at a cutoff of 540 eV (510 in HSE06). Its search for lower electronic states was on for each of those points, which were closed shells, without spin. A real wall moves far more easily, by small nuclei and with the help of heat.", "numerical_checks": "In a few early wurtzites and PbTiO₃, VASP's wall energies and barriers on the same structures lay within 3% of these. In 19 walls a search three times as wide changed no energy by over 0.1%, and lowered no barrier by over 3.4 mJ/m² (7%). In short cells of 17 wurtzites and PbTiO₃ the RPA's wall energies lay 3 to 14% over r²SCAN's, and its barriers within 9%. In AgI, CuI and CuBr its energies were 25 to 290% higher, and its barriers up to 41%. In nine fluorites its energies lay within 3%, but for the Pbca wall's, which were about 10 mJ/m² (35 to 71%) lower, and its barriers were up to 54% higher. In longer cells GaN's values moved by under 1%, and the energy and barrier of PbTiO₃'s 90° wall by 1.5 and 11%.", "series": ["The 180° wall on (010), with the tetragonal pattern reversed and the polar layers shifted by half a cell, moving so that each oxygen stays within its own tetrahedron of cations, in bulk HfO₂ that is strained across its polar axis, changing the biaxial strain"], "lab_check": "No measured wall energy, barrier or binding energy was found for HfO₂ or ZrO₂, so these values are unchecked. Of the first twelve 180° walls calculated in Hf₀.₅Zr₀.₅O₂, the main method's lowest is the one that is locally Pbca, which is the one that has been imaged (PMC8814215). That is a weak test, since earlier calculations agree. A preprint's line scans find more La at two of HfO₂'s walls than in the domains (arXiv:2603.15041), and our mark, set beforehand, was that La paired with a vacancy binds by over 0.05 eV at more than half of the walls. It does so at four of the six that were calculated, one of them by only 0.07 eV, and the other two give no binding, since the vacancy hops. That too is weak, as it tests only a sign, and our rule for telling a hop was settled after those runs.", "doubts": ["A step of this wall has several routes, often within about a tenth of each other, which the methods rank differently. All follow the main method's here, so another's own barrier can be lower, the LDA's perhaps by a third."], "barrier_to_one_step_mJ_per_m2": {"r²SCAN+rVV10": 347.1, "r²SCAN": 326.7, "PBEsol": 333.1, "LDA": 381.4, "HSE06": 316.5}, "frame": "The wall lies in the xy plane, with the domain A above it and B below, and a step moves it upwards, so that B grows. From the non-polar parent, A's cations are shifted against its anions towards +x, and B's towards −x, and at a 90° wall both towards +z as well. A row is a line of atoms along x.", "in_r²SCAN+rVV10": {"single_domain": {"lattice_Å": {"a": 5.284, "b": 5.068, "c": 5.013}, "tensile_stress_GPa": {"a": 4.7, "b": 4.8, "c": 0.0}, "change_of_polarisation_as_the_wall_passes_by_Berry_phases_µC_per_cm2": 101.3}, "expansion_across_the_wall_pm": 4, "offset_of_A's_cation_lattice_from_B's_along_x_and_y_pm": [-20, 0], "form": "The wall has split in two. The polarisation reverses across one spacer layer, as in the antipolar phase (Pbca), and the extra layer lies within one domain, between polar layers of the same sign.", "rows_across_the_wall": {"columns": "element, height above the wall (Å), shift along x (Å) from the middle of its four cations in the cubic parent", "rows": ["O -8.7 0.561", "O -8.7 0.563", "O -6.2 -0.002", "O -6.2 -0.003", "O -3.6 0.589", "O -3.6 0.599", "O -1.1 0.014", "O -1.1 -0.017", "O 1.4 -0.573", "O 1.4 -0.539", "O 4.0 0.001", "O 4.0 -0.041", "O 6.5 -0.250", "O 6.5 -0.043"]}, "bonds_and_charges": {"about": "An ion's neighbours are the counter-ions within 1.27 times the mean of its three shortest bonds.", "in_a_domain": {"Hf": {"ions_by_number_of_neighbours": {"7": 4}, "shortest_mean_longest_bond_Å": [2.038, 2.153, 2.258], "least_and_most_Bader_charge": [2.74, 2.74]}, "O": {"least_and_most_Bader_charge": [-1.37, -1.36]}}, "within_2.9_Å_of_the_wall": {"Hf": {"ions_by_number_of_neighbours": {"7": 6}, "shortest_mean_longest_bond_Å": [2.028, 2.154, 2.332], "least_and_most_Bader_charge": [2.73, 2.74]}, "O": {"least_and_most_Bader_charge": [-1.38, -1.36]}}, "the_same_at_the_top_of_the_step": {"O": {"least_and_most_Bader_charge": [-1.39, -1.34]}, "Hf": {"ions_by_number_of_neighbours": {"6": 1, "7": 3}, "shortest_mean_longest_bond_Å": [2.016, 2.157, 2.619], "least_and_most_Bader_charge": [2.72, 2.74]}}}, "step": {"wall's_area_in_the_cell_Å2": 26.5, "images'_energies_meV": [0, 97, 166, 246, 159, 187, 344, 461, 574, 462, 478, 495, 469, 465, 469, 503, 512, 503, 463, 562, 449, 368, 221, 33, -1], "share_of_the_step's_dipole_by_formal_charges": [0.0, -0.04, -0.1, 0.03, 0.16, 0.15, 0.13, 0.18, 0.25, 0.38, 0.39, 0.38, 0.39, 0.39, 0.41, 0.5, 0.58, 0.66, 0.69, 0.81, 0.88, 0.95, 0.93, 0.98, 1.0], "furthest_move": "O, by 1.73 Å", "order": "The cell's 2 moving rows go partly out of step."}}, "in_r²SCAN": {"lattice_Å": {"a": 5.299, "b": 5.08, "c": 5.03}, "tensile_stress_GPa": {"a": 4.4, "b": 4.7, "c": 0.0}, "change_of_polarisation_as_the_wall_passes_by_Berry_phases_µC_per_cm2": 96.6}, "in_PBEsol": {"lattice_Å": {"a": 5.28, "b": 5.068, "c": 5.011}, "tensile_stress_GPa": {"a": 4.4, "b": 4.6, "c": 0.0}, "change_of_polarisation_as_the_wall_passes_by_Berry_phases_µC_per_cm2": 102.0}, "band_edges": {"about": "On the k-mesh, with the potentials lined up in the middles of the domains.", "r²SCAN+rVV10": {"gap_of_a_single_domain_eV": 4.972, "gap_of_the_cell_with_walls_eV": 4.477, "shifts_of_its_valence_and_conduction_edges_eV": [0.28, -0.22]}, "HSE06": {"gap_of_a_single_domain_eV": 6.102, "gap_of_the_cell_with_walls_eV": 5.582, "shifts_of_its_valence_and_conduction_edges_eV": [0.29, -0.23]}}, "structure_in_r²SCAN+rVV10": {"about": "The atoms within 5.5 Å of the plane where the domains were joined, in Å.", "cell": [[5.013, 0.0, 0.0], [0.0, 5.284, 0.0], [-0.005, 0.0, 55.835]], "atoms": ["Hf 0.054 -0.157 -5.248", "Hf 2.561 2.834 -5.248", "O 1.883 1.978 -3.518", "O 4.390 0.699 -3.518", "O 1.893 4.618 -4.275", "O 4.400 3.343 -4.275", "Hf 0.028 2.480 -2.542", "Hf 2.535 0.197 -2.542", "O 1.278 1.285 -1.158", "O 3.784 1.392 -1.159", "O 1.246 4.041 -1.585", "O 3.753 3.920 -1.585", "Hf -0.008 -0.155 -0.201", "Hf 2.499 2.832 -0.201", "O 0.639 0.719 1.510", "O 3.146 1.959 1.510", "O 0.673 3.367 0.800", "O 3.179 4.594 0.800", "Hf -0.075 2.516 2.495", "Hf 2.432 0.161 2.495", "O 1.216 1.540 3.829", "O 3.722 1.138 3.829", "O 1.175 4.159 3.579", "O 3.681 3.802 3.579", "Hf -0.001 -0.044 4.946", "Hf 2.505 2.721 4.946"]}, "run_times": ["r²SCAN+rVV10 relaxation of the unit cell in our DFT code, with starts or steps proposed by the learned potential PET-MAD, and its Berry phases, 2 runs (12 atoms): 72 to 73 s each on 8 vCPUs (AMD EPYC).", "r²SCAN+rVV10 relaxations and elastic bands of a clean wall in our DFT code, with starts or steps proposed by the learned potential PET-MAD and a rough term for long-range fields (132 atoms): 14,593 s on 16 vCPUs (AMD EPYC).", "search for a wall's forms by the learned potential PET-MAD, with a rough term for long-range fields, 2 runs (132 atoms): 386 to 1,028 s each on 16 vCPUs (AMD EPYC, Intel Xeon).", "r²SCAN+rVV10 relaxation of a clean wall in our DFT code, with starts or steps proposed by the learned potential PET-MAD, 3 runs (132 atoms): 345 to 571 s each on 16 vCPUs (AMD EPYC, Intel Xeon).", "search for a wall's paths by the learned potential PET-MAD, with a rough term for long-range fields (132 atoms): 1,521 s on 16 vCPUs (Intel Xeon).", "r²SCAN+rVV10 elastic band of a clean wall in our DFT code, with starts or steps proposed by the learned potential PET-MAD and a rough term for long-range fields, 7 runs (132 atoms): 2,046 to 7,697 s each on 16 vCPUs (AMD EPYC, AMD EPYC 9755).", "r²SCAN+rVV10 single points in our DFT code, with a search for lower electronic states (132 atoms): 1,517 s on 16 vCPUs (AMD EPYC 9755).", "LDA relaxation of the unit cell in our DFT code, with starts or steps proposed by the learned potential PET-MAD, and its Berry phases, 2 runs (12 atoms): 55 to 124 s each on 8 vCPUs (AMD EPYC).", "LDA single points in our DFT code, with a search for lower electronic states (132 atoms): 470 s on 16 vCPUs (AMD EPYC 9755).", "HSE06 relaxation of the unit cell in our DFT code, with starts or steps proposed by the learned potential PET-MAD, 2 runs (12 atoms): 63 to 126 s each on 8 vCPUs (AMD EPYC).", "HSE06 single points in our DFT code, with a search for lower electronic states (132 atoms): 182 s on one H100.", "r²SCAN relaxation of the unit cell in our DFT code, with starts or steps proposed by the learned potential PET-MAD, and its Berry phases, 2 runs (12 atoms): 61 to 86 s each on 8 vCPUs (AMD EPYC).", "r²SCAN relaxations and elastic bands of a clean wall in our DFT code, with starts or steps proposed by the learned potential PET-MAD and a rough term for long-range fields (132 atoms): 18,119 s on 16 vCPUs (AMD EPYC).", "r²SCAN relaxation of a clean wall in our DFT code, with starts or steps proposed by the learned potential PET-MAD, 2 runs (132 atoms): 383 to 454 s each on 16 vCPUs (AMD EPYC 9755).", "r²SCAN elastic band of a clean wall in our DFT code, with starts or steps proposed by the learned potential PET-MAD and a rough term for long-range fields (132 atoms): 9,292 s on 16 vCPUs (AMD EPYC 9755).", "r²SCAN single points in our DFT code, with a search for lower electronic states (132 atoms): 2,591 s on 16 vCPUs (Intel Xeon).", "PBEsol relaxation of the unit cell in our DFT code, with starts or steps proposed by the learned potential PET-MAD, and its Berry phases, 2 runs (12 atoms): 63 to 69 s each on 8 vCPUs (AMD EPYC).", "PBEsol relaxations and elastic bands of a clean wall in our DFT code, with starts or steps proposed by the learned potential PET-MAD and a rough term for long-range fields (132 atoms): 13,536 s on 16 vCPUs (AMD EPYC).", "PBEsol relaxation of a clean wall in our DFT code, with starts or steps proposed by the learned potential PET-MAD, 2 runs (132 atoms): 232 to 407 s each on 16 vCPUs (AMD EPYC 9755).", "PBEsol elastic band of a clean wall in our DFT code, with starts or steps proposed by the learned potential PET-MAD and a rough term for long-range fields (132 atoms): 5,959 s on 16 vCPUs (Intel Xeon 6975P-C).", "PBEsol single points in our DFT code, with a search for lower electronic states (132 atoms): 1,166 s on 16 vCPUs (Intel Xeon)."]}